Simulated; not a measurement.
{"formula": "Rb4LiF6", "space_group": "Cc", "property": "Bader charges", "method": {"name": "r²SCAN, with Bader's analysis of the density", "program": "our DFT code", "known_error": "In our tests on over 100 crystals, our DFT code's and VASP's mean charges of an element differed by 0.01 e in the median, and by about 0.3 e at most, in perchlorates, where our DFT code's match a calculation with all the electrons."}, "notes": ["Sites are numbered by element in the order of the structure's list, and are given only where an element's atoms differ by 0.05 e or more.", "A Bader charge is not an oxidation state: in a salt it's usually smaller, and in an alloy it also counts how the atoms share the space.", "Our own script averages the atoms' charges, and gives any maximum of the density on a bond between two like atoms of a non-metal or metalloid to those atoms.", "The remaining notes are on the crystal's structure and ground state.", "Where the moments lie on non-metals, the gap in r²SCAN can be far narrower than a hybrid functional's.", "r²SCAN can choose the wrong magnetic order, or give one to a crystal that really has none."], "caution": "The crystal's structure or ground state is in some doubt; see the notes after the results.", "values": {"mean_charges_e": {"Rb": 0.9, "Li": 0.9, "F": -0.75}, "charges_of_unlike_sites_e": {"F1": -0.88, "F2": -0.89, "F3": -0.88, "F4": -0.48, "F5": -0.5, "F6": -0.85}, "mean_basin_volumes_Å3": {"Rb": 26.5, "Li": 2.9, "F": 18.0}}, "structure": {"cell": {"a": 13.739, "b": 6.393, "c": 11.419, "beta": 109.65}, "sites": [["Rb", "4a", 0, 0.0424, 0], ["Rb", "4a", 0.0555, 0.415, 0.7769], ["Rb", "4a", 0.2309, 0.3962, 0.598], ["Rb", "4a", 0.3241, -0.0673, 0.4122], ["Li", "4a", 0.2482, 0.0942, 0.1513], ["F", "4a", 0.0271, 0.3787, 0.4862], ["F", "4a", 0.1573, 0.0559, 0.7041], ["F", "4a", 0.179, 0.2144, 0.0037], ["F", "4a", 0.2792, 0.4701, 0.3642], ["F", "4a", 0.3461, 0.2886, 0.2694], ["F", "4a", 0.3604, 0.0643, 0.6544]], "relaxed_in": "r²SCAN", "starting_structure": "a calculated one from the Alexandria database"}, "ground_state": {"method": "r²SCAN", "program": "our DFT code", "energy_above_hull_meV_per_atom": 81, "magnetic_order": "ferromagnetic", "kind_of_order_is_decided_in_this_method": false}, "notes_on_the_results": {"notes": ["The basins leave out 8% of the cell, where the density is under 0.001 electrons per bohr³.", "The remaining notes are on the crystal's structure and ground state.", "The crystal's relaxation moved far from the starting structure.", "The magnetic order is undecided, since the lowest states are too close to rank with confidence."]}, "run_times": {"this_property": ["Our DFT code, r²SCAN single point with Bader charges (22 atoms, 98 k-points, spin-polarised): 1.8 min on 16 vCPUs (Intel Xeon)."]}}